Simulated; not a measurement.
{"formula": "Ag3Mn(IO3)6", "space_group": "P-1", "property": "magnetic ground state among collinear orders", "method": {"name": "r²SCAN", "program": "dft", "known_error": "On insulators without a U in our tests, it told rightly whether a magnet has a net moment or is an antiferromagnet in 124 of 135, missed measured ordered moments by 0.4 μB on average, and gave an order to 9 of 22 that really have none. Its competing phases and elements may have used any of our builds. Put on one zero, their energies agreed within 0.13 meV per atom in nine of ten, but about one magnetic run in fifty ended in another state."}, "notes": ["The moments are spins alone, and a site's is that within a sphere whose radius is about 0.4 of its atom's shortest bond.", "The values with spin–orbit coupling rest on a further run, with no atom moved and the spins started along c. All the others leave it out."], "caution": "Some of these results are doubtful; see the notes after them.", "structure": {"cell": {"a": 6.612, "b": 6.886, "c": 10.017, "alpha": 73.5, "beta": 72.42, "gamma": 81.81}, "sites": [["Ag", "1a", 0, 0, 0], ["Ag", "2i", 0.4274, 0.0394, 0.2037], ["Mn", "1h", 0.5, 0.5, 0.5], ["I", "2i", 0.1312, 0.5467, 0.2972], ["I", "2i", 0.1978, 0.9709, 0.602], ["I", "2i", 0.2774, 0.428, 0.8877], ["O", "2i", 0.0007, 0.6296, 0.0863], ["O", "2i", 0.0372, 0.1628, 0.3679], ["O", "2i", 0.1512, 0.8182, 0.2552], ["O", "2i", 0.2449, 0.4627, 0.4575], ["O", "2i", 0.2541, 0.8563, 0.7764], ["O", "2i", 0.349, 0.1693, 0.9715], ["O", "2i", 0.3504, 0.399, 0.7003], ["O", "2i", 0.3672, 0.472, 0.1665], ["O", "2i", 0.398, 0.8266, 0.4903]], "relaxed_in": "r²SCAN", "starting_structure": "a measured one from the Crystallography Open Database"}, "values": {"magnetic_order": "ferromagnetic", "kind_of_order_is_decided_in_this_method": false, "net_moment_μB_per_formula_unit": 4.0, "magnetisation_T": 0.11, "site_moments_μB": {"Mn": 3.3}, "with_spin_orbit": {"sizes_of_spin_moments_μB": {"Mn": 3.3}, "net_spin_moment_μB_per_formula_unit": 4.0}, "without_it_on_the_same_k_points": {"sizes_of_spin_moments_μB": {"Mn": 3.3}, "net_spin_moment_μB_per_formula_unit": 4.0}, "list_of_orders": [{"order": "spins opposed in all of the Mn–Mn pairs at 6.61 Å, none at 6.89 Å and all at 10.02 Å", "energy_meV_per_magnetic_atom": -0.7}, {"order": "spins opposed in all of the Mn–Mn pairs at 6.61 Å, all at 6.89 Å and all at 10.02 Å", "energy_meV_per_magnetic_atom": -0.6}, {"order": "spins opposed in all of the Mn–Mn pairs at 6.61 Å, none at 6.89 Å and none at 10.02 Å", "energy_meV_per_magnetic_atom": -0.5}, {"order": "spins opposed in all of the Mn–Mn pairs at 6.61 Å, all at 6.89 Å and none at 10.02 Å", "energy_meV_per_magnetic_atom": -0.4}, {"order": "parallel spins", "energy_meV_per_magnetic_atom": 0}]}, "ground_state": {"method": "r²SCAN", "program": "dft", "energy_above_hull_meV_per_atom": 10}, "notes_on_the_results": {"notes": ["By their coarse meshes of k-points, the list's energies can be several meV off.", "The lowest orders that were compared lie within 1 meV per magnetic atom of each other, so in this method the crystal would order only below about 10 K, if at all, unless other pairs of spins couple more strongly.", "The magnetic order is undecided, since the lowest states are too close to rank with confidence. One of them has opposed spins and no net moment, and the values are for another.", "No state is clearly lower than this one, of those found from eight collinear starts. The list's distances and energies, per Mn, are from rougher runs with fewer k-points, on the structure relaxed from parallel spins. With the full k-points, and relaxed only where that promised a gain, the best other state lies 0.7 meV per Mn lower. That is so slight that parallel spins are shown by convention. In the rougher runs, an opposed order at +0.1 meV per Mn has a gap in r²SCAN that is 0.09 eV wider than parallel spins'. The list leaves out further states, from 0.0 up.", "Other spin states of Mn were relaxed from the one that is given, of a net 4 μB per Mn, with any net moment held. They kept its symmetry, so another distortion could lower them. The state of 2 μB lies 956 meV per Mn higher. Removing the spin costs 3.0 eV with no atom moved, so that wasn't relaxed.", "Without a U, the gap in r²SCAN of a compound with moments on an open d shell can be several times too narrow."]}}